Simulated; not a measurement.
{"formula": "CoNiPd", "space_group": "I4mm", "property": "magnetic ground state among collinear orders", "method": {"name": "r²SCAN", "program": "dft", "known_error": "On metals of V to Ni other than oxides and halides in our tests, it told rightly whether a magnet has a net moment or is an antiferromagnet in 82 of 96, made strong magnets' net moments 14% too large on average, and gave moments to 13 of 22 that have no magnetic order. Its competing phases and elements may have used any of our builds. Put on one zero, their energies agreed within 0.13 meV per atom in nine of ten, but about one magnetic run in fifty ended in another state."}, "notes": ["The moments are spins alone, and a site's is that within a sphere whose radius is about 0.4 of its atom's shortest bond.", "Moments that are too large can reverse the polarisation's sign, as they do in iron.", "r²SCAN puts the magnetic metals Cr, Fe and Co too low in energy beside many of their compounds, so one that has been made can seem unstable, most of all where that element is among its competing phases.", "In our tests r²SCAN made most magnetic metals' net moments too large, a few by over half. A weak moment can be several times too large, and even a large one may not be real."], "caution": "Some of these results are doubtful; see the notes after them.", "structure": {"cell": {"a": 2.607, "c": 10.763}, "sites": [["Co", "2a", 0, 0, 0], ["Ni", "2a", 0, 0, 0.3507], ["Pd", "2a", 0, 0, 0.6746]], "relaxed_in": "r²SCAN", "starting_structure": "a calculated one from the Alexandria database"}, "values": {"magnetic_order": "ferromagnetic", "kind_of_order_is_decided_in_this_method": true, "net_moment_μB_per_formula_unit": 3.01, "magnetisation_T": 0.96, "site_moments_μB": {"Co": 2.11, "Ni": 0.84, "Pd": 0.29}, "spin_polarisation_at_fermi_level_percent": -58, "list_of_orders": [{"order": "parallel spins", "energy_meV_per_magnetic_atom": 0}, {"order": "spins opposed in none of the Co–Ni pairs at 2.45 Å, none of the Co–Co pairs at 2.61 Å and all of the Co–Ni pairs at 3.77 Å", "energy_meV_per_magnetic_atom": 45}, {"order": "spins opposed in none of the Co–Ni pairs at 2.45 Å, 1/4 of the Co–Co pairs at 2.61 Å and all of the Co–Ni pairs at 3.77 Å (0.8 μB on only half of the Ni)", "energy_meV_per_magnetic_atom": 109}]}, "ground_state": {"method": "r²SCAN", "program": "dft", "energy_above_hull_meV_per_atom": 65}, "notes_on_the_results": {"notes": ["By their coarse meshes of k-points, the list's energies can be several meV off.", "The polarisation is averaged over about 0.1 eV, and is negative since it favours the minority spin.", "This is the lowest state found from 11 collinear starts. The list's distances and energies, per Co or Ni atom, are from rougher runs with fewer k-points, on the structure relaxed from parallel spins. With the two compared states relaxed and with the full k-points, the best other state lies 37 meV per Co or Ni atom higher. The list leaves out further states, from +161 up."]}}